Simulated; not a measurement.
{"formula": "Ca6AgAu2", "space_group": "Immm", "property": "vacancy", "of": {"defect": "Ag vacancy", "site": ["Ag", "2a", 0, 0, 0], "charge": 0}, "method": {"name": "r²SCAN supercell, relaxed in a fixed cell", "program": "dft", "known_error": "In 25 pure metals the vacancy's energy was 0.3 eV from the measured one on average and up to 1.1 eV off; no alloy or metallic compound was checked, and of magnetic compounds only two oxides, whose O vacancies were 0.3 and 0.9 eV too high."}, "notes": ["It is in a supercell of 54 atoms that repeats every 10.1 Å.", "In the compound the chemical potential of Ag is at most its element's, and wherever it is lower, the vacancy costs less by as much.", "An element's sites are numbered in the order in which the structure lists them.", "The values leave out spin–orbit coupling."], "structure": {"cell": {"a": 9.702, "b": 10.101, "c": 11.138}, "sites": [["Ca", "8l", 0, 0.1909, 0.2454], ["Ca", "8m", 0.3145, 0, 0.3429], ["Ca", "8n", 0.2862, 0.1751, 0], ["Ag", "2a", 0, 0, 0], ["Ag", "2c", 0.5, 0.5, 0], ["Au", "4g", 0, 0.3103, 0], ["Au", "4j", 0.5, 0, 0.1333]], "relaxed_in": "r²SCAN", "starting_structure": "a calculated one from the Alexandria database"}, "values": {"formation_energy_with_its_atom_put_in_its_element_eV": 0.78, "the_same_with_no_atom_moved_eV": 0.82, "element_as": "fcc Ag (space group Fm-3m)", "change_of_net_moment_muB": 0.0}, "ground_state": {"method": "r²SCAN", "program": "dft", "energy_above_hull_meV_per_atom": 44, "magnetic_order": "none"}, "notes_on_the_results": {"notes": ["Of the sites that DFT relaxed, the cheapest is Ag1.", "Relaxing moves the nearest atoms: 2 Au by 0.10 Å outwards; 8 Ca by 0.04 Å outwards.", "A learned potential (PET-OMat) gave DFT its first guesses, and found no other low minimum by pushing the atoms around this vacancy. Also relaxed: Ag2, 0.36 eV higher (its largest move is Ca's 0.06 Å). That comparison is only on the relaxation's coarser k-points."]}, "run_times": {"this_property": ["The learned potential PET-OMat, relaxations of a supercell with a vacancy (53 atoms, 2 defect positions): 30 s on 16 vCPUs (Intel Xeon).", "r²SCAN relaxation in a fixed cell, 3 runs (9 k-points): from 34 s (54 atoms, 3 steps) to 38 s (53 atoms, 3 steps) on 16 vCPUs (Intel Xeon), summing to 1.8 min.", "r²SCAN single point, 8 runs: from 12 s (53 atoms, 9 k-points) to 2.5 min (18 atoms, 360 k-points) on 16 vCPUs, summing to 11 min.", "r²SCAN single point (18 atoms, 3×3×3 k-mesh): 20 s on 4 vCPUs (Intel Xeon).", "Together these used 3.6 vCPU-hours.", "Its runs, timed or not, include those on the perfect crystal, but not any shared ones behind its element's energy."]}}